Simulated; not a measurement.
{"formula": "TlAg2ICl6", "space_group": "P1", "property": "electric field gradients and quadrupole couplings", "method": {"name": "r²SCAN+rVV10", "program": "dft", "known_error": "In our tests on 74 crystals, 83 quadrupole couplings of various elements lay typically 10% from the measured ones, and within 25% four times in five, though small ones can be far off."}, "notes": ["The gradients are for atoms at rest. Vzz is the tensor's principal value of largest size. A coupling is the size of eQVzz/h, for the isotope's tabulated quadrupole moment Q (Stone, IAEA, INDC(NDS)-0833, 2021). A site's number counts its element's sites in the structure's order.", "Spin–orbit coupling is left out, which can move the gradients at and beside Tl and I. In our tests it moved some heavy elements' by next to nothing, and Bi's in Bi₂Se₃ by over half.", "We haven't compared a gradient at Tl with measurement, so the known error doesn't cover it.", "The remaining notes are on the crystal's structure and ground state.", "The gap of a halide in r²SCAN+rVV10 is typically 25 to 35% too narrow, by our tests."], "caution": "Some of these results are doubtful; see the notes after them.", "values": {"sites": {"Tl": {"Vzz_1e21_V_per_m2": -21.9, "asymmetry": 0.99}, "Ag1": {"Vzz_1e21_V_per_m2": -2.99, "asymmetry": 0.43}, "Ag2": {"Vzz_1e21_V_per_m2": -3.94, "asymmetry": 0.69}, "I": {"Vzz_1e21_V_per_m2": 171, "asymmetry": 0.13, "isotope": "127I", "quadrupole_coupling_size_MHz": 2851, "highest_NQR_line_MHz": 852}, "Cl1": {"Vzz_1e21_V_per_m2": -11.8, "asymmetry": 0.86, "Vzz_axis": "at 75° to its shortest bond (to Ag)", "isotope": "35Cl", "quadrupole_coupling_size_MHz": 23.4, "highest_NQR_line_MHz": 13.0}, "Cl2": {"Vzz_1e21_V_per_m2": 19.3, "asymmetry": 0.38, "Vzz_axis": "towards a neighbouring Tl", "isotope": "35Cl", "quadrupole_coupling_size_MHz": 38.1, "highest_NQR_line_MHz": 19.5}, "Cl3": {"Vzz_1e21_V_per_m2": 19.1, "asymmetry": 0.53, "Vzz_axis": "towards a neighbouring I", "isotope": "35Cl", "quadrupole_coupling_size_MHz": 37.8, "highest_NQR_line_MHz": 19.8}, "Cl4": {"Vzz_1e21_V_per_m2": 18.0, "asymmetry": 0.93, "Vzz_axis": "towards a neighbouring I", "isotope": "35Cl", "quadrupole_coupling_size_MHz": 35.5, "highest_NQR_line_MHz": 20.1}, "Cl5": {"Vzz_1e21_V_per_m2": 16.2, "asymmetry": 0.46, "Vzz_axis": "along its bonds to Ag and Tl", "isotope": "35Cl", "quadrupole_coupling_size_MHz": 32.0, "highest_NQR_line_MHz": 16.6}, "Cl6": {"Vzz_1e21_V_per_m2": -15.2, "asymmetry": 0.82, "Vzz_axis": "at 87° to its shortest bond (to Tl)", "isotope": "35Cl", "quadrupole_coupling_size_MHz": 30.0, "highest_NQR_line_MHz": 16.6}}}, "structure": {"cell": {"a": 6.542, "b": 7.132, "c": 7.67, "alpha": 125.56, "beta": 101.19, "gamma": 100.54}, "sites": [["Tl", "1a", 0, 0, 0], ["Ag", "1a", 0.5781, 1.0287, 0.3722], ["Ag", "1a", 0.9647, 0.6887, 0.3904], ["I", "1a", 0.4916, 0.5007, 0.0052], ["Cl", "1a", 0.1676, 0.9802, 0.3272], ["Cl", "1a", 0.2333, 0.8036, 0.7824], ["Cl", "1a", 0.3233, 0.4688, 0.2652], ["Cl", "1a", 0.6678, 0.5445, 0.754], ["Cl", "1a", 0.8217, 0.037, 0.6903], ["Cl", "1a", 0.7784, 0.2322, 0.2336]], "relaxed_in": "r²SCAN+rVV10", "starting_structure": "a calculated one from the Alexandria database"}, "ground_state": {"method": "r²SCAN+rVV10", "program": "dft", "energy_above_hull_meV_per_atom": 32, "magnetic_order": "none"}, "notes_on_the_results": {"notes": ["By Löwdin's projections, Cl2's p orbital along the axis of Vzz holds 1.58 electrons, and the two across it 1.92 each on average; Cl3's p orbital along the axis of Vzz holds 1.55 electrons, and the two across it 1.89 each on average; Cl4's p orbital along the axis of Vzz holds 1.57 electrons, and the two across it 1.88 each on average. These counts move charge from anions to cations, so they compare only between sites with like neighbours, and to about 0.03 electron. In our tests such counts followed large changes of a gradient, but not always those of about 10%.", "Where the asymmetry is near 1, Vzz's sign and axis say little.", "The remaining notes are on the crystal's structure and ground state.", "The crystal's relaxation moved far from the starting structure."]}, "run_times": {"this_property": ["r²SCAN+rVV10 single point with electric field gradients (10 atoms, 150 k-points): 26 s on 16 vCPUs (Intel Xeon).", "r²SCAN+rVV10 single point (10 atoms, 150 k-points): 23 s on 16 vCPUs (Intel Xeon).", "Together these used 13 vCPU-minutes."]}}